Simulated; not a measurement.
{"formula": "TiN", "space_group": "Fm-3m", "property": "the optical frequencies, with the atoms that move in each", "method": {"name": "lattice dynamics at Γ, starting from the crystal as relaxed in vdW-DF3-opt2", "program": "VASP 6.6.1", "run_in": "vdW-DF3-opt2", "as_run": ["VASP calculated the vibrations at Γ from displacements in vdW-DF3-opt2, for the relaxed crystal."], "in_general": "The harmonic frequencies at the zone centre of the primitive cell are calculated in the ground state's own method and magnetic order, for a metal or an insulator. They leave out the longitudinal shift, anharmonicity and the rest of the zone, so they can't show that a crystal is stable. Against 15 or more crystals' measurements, r²SCAN's and HSE06's highest frequency was typically 2 or 3% off, more if soft. Our DFT code gives the force constants, or VASP the forces on displaced atoms, from which our own scripts take them. The scripts impose the crystal's symmetry and the acoustic sum rule, and find the modes."}, "notes": ["VASP calculated the vibrations at Γ from displacements in vdW-DF3-opt2, for the relaxed crystal."], "values": {"lowest_optical_vibration_at_Γ_in_cm⁻¹": 530, "highest_vibration_at_Γ_without_the_longitudinal_shift_in_cm⁻¹": 530}, "structure": {"cell": {"a": 4.222}, "sites": [["Ti", "4a", 0, 0, 0], ["N", "4b", 0.5, 0.5, 0.5]], "relaxed_in": "vdW-DF3-opt2", "starting_structure": "a measured one from the Crystallography Open Database"}, "notes_on_the_results": {"notes": ["Optical vibrations at Γ in cm⁻¹: 530 (×3). Its kinetic energy is 77% N and 23% Ti.", "Each element's frequency in cm⁻¹, if one of its atoms moved in every primitive cell, all in step, with the other atoms held, as a root mean square over sites and directions: Ti 252 and N 466. That leaves out the forces between an atom and its own copies, the nearest 3.0 Å away, so an atom that moved alone could be far faster. The root mean square of all the frequencies at Γ, with the three acoustic ones as zero, is 375 cm⁻¹."]}, "run_times": {"this_calculation": ["VASP, vdW-DF3-opt2 forces in one displaced cell for Γ phonons, 2 runs (2 atoms, 22×22×22 k-mesh): 56 to 63 s each on 16 vCPUs (Intel Xeon)."]}}